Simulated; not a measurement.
{"formula": "MgCdGe2As4", "space_group": "I-4", "property": "point defect", "of": {"defect": "C on As's site"}, "method": {"name": "HSE06 supercell at one k-point, with the atoms held where r²SCAN+rVV10 left them after a search in PBEsol, and corrected for its size", "program": "VASP 6.6.1, with our DFT code for the band gap and the permittivities, and pydefect 0.10.1 for the correction", "known_error": "Only two deep acceptors' levels were checked, which were 0.06 and 0.13 eV deeper than measured."}, "notes": ["Charges from +1 to −1 were calculated, in a supercell of 48 atoms whose images lie 10.9 Å apart. There, at one mean-value k-point, away from Γ, VASP relaxed ten defect structures with PBEsol, and then, with r²SCAN+rVV10, the best at each charge that the defect held. A relaxation stops, often at its first step in the second functional, once it is predicted to gain under 4 meV more in the first or 8 meV in the second, and that gain is counted. One that runs out of steps may have up to 50 meV left. The size correction (after Kumagai and Oba) uses a static permittivity of 13.7 to 13.9 by axis.", "Only the nearest neighbours are listed, so longer bonds may be left out.", "A shallow level's depth isn't the hybrid's own, since the model takes its mass and permittivity from the study in r²SCAN."], "caution": "Some of these results are doubtful; see the notes after them.", "structure": {"cell": {"a": 5.949, "c": 11.142}, "sites": [["Mg", "2a", 0, 0, 0], ["Cd", "2c", 0, 0.5, 0.25], ["Ge", "2b", 0, 0, 0.5], ["Ge", "2d", 0, 0.5, 0.75], ["As", "8g", 0.2232, 0.2532, 0.6232]], "relaxed_in": "r²SCAN+rVV10", "starting_structure": "a calculated one from the Open Quantum Materials Database"}, "values": {"host_band_gap_eV": 1.11, "stable_charges": [0, -1], "transition_levels": [{"charges": "0/-1", "above_valence_band_eV": 0.02, "below_conduction_band_eV": 1.09, "kind": "shallow acceptor"}]}, "ground_state": {"method": "r²SCAN+rVV10", "program": "our DFT code", "energy_above_hull_meV_per_atom": 6, "magnetic_order": "none"}, "notes_on_the_results": {"notes": ["VASP then ran HSE06 on two of the defect's structures and on the perfect cell, with the atoms held. Those are the states that were stable in r²SCAN or might become so, and the hybrid hasn't tested any other charge. The valence-band top is the perfect cell's highest level, moved by r²SCAN's step from its k-point to the true top, and the gap of 1.1 eV is HSE06's by our DFT code.", "As the Fermi level rises through the gap, the defect's charge goes from 0 to −1. (0/−1) is shallow: no deeper state of its hole was found, and a hydrogen-like model with a calculated band mass of 0.33 free-electron masses binds it by roughly 0.024 eV. No positive state was found to be stable in the gap.", "Counting from the valence-band top, the study from r²SCAN+rVV10's energies, in the same gap, has (0/−1) shallow, about 0.024 eV from the valence-band top by a hydrogen-like model.", "At a charge of −1, it has 2 Ge at 1.97 Å, 1 Mg at 2.18 Å and 1 Cd at 2.29 Å, where As had 2 Ge at 2.43 Å, 1 Mg at 2.60 Å and 1 Cd at 2.64 Å.", "In HSE06 some of the charge is in a band at a charge of 0, so that state is left out.", "These further numbers aren't settled. A state at a charge of 0 isn't counted, since some of the charge is in a band. If it is counted, then by HSE06's own states, at 0 and −1, (0/−1) lies 0.01 eV inside the valence band. The energy of so spread a hole depends on the cell. At its one k-point, the perfect crystal's highest filled level lies 0.33 eV below the valence-band top, and the hole gains up to 0.11 eV by exchange with itself.", "The remaining notes are on the crystal's structure and ground state.", "At its size, the gap in r²SCAN+rVV10 is typically 20 to 40% too narrow, by our tests, and can be under half the real one."]}, "run_times": {"this_property": ["Our DFT code, r²SCAN single point, 2 runs (8 atoms): 10 s (4×4×4 k-mesh) and 13 s (200 k-points) on 4 vCPUs.", "Our DFT code, r²SCAN single point with band energies, 3 runs (8 atoms): from 9 s (128 k-points, bands at 3 k-points) to 23 s (128 k-points, bands at 97 k-points) on 4 vCPUs, summing to 45 s.", "Our DFT code, HSE06 single point with band energies (8 atoms, 75 k-points, bands at 2 k-points): 60 s on 16 vCPUs (AMD EPYC).", "Our DFT code, r²SCAN DFPT Γ-point phonons, permittivity and Born charges with their ground state (8 atoms, 200 k-points, further k-points of its own for the field's response): 2.7 min on 16 vCPUs (AMD EPYC).", "pydefect, finite-size charge corrections, 10 runs: 1 to 3 s each on 4 vCPUs, summing to 20 s.", "Its runs, timed or not, include those on the perfect crystal, and the semilocal search for the defect's structures."]}}